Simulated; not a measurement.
{"formula": "Pt3Cu8", "space_group": "C2/m", "property": "Bader charges", "method": {"name": "r²SCAN, with Bader's analysis of the density", "program": "our DFT code", "known_error": "In our tests on over 100 crystals, our DFT code's and VASP's mean charges of an element differed by 0.01 e in the median, and by about 0.3 e at most, in perchlorates, where our DFT code's match a calculation with all the electrons."}, "notes": ["Sites are numbered by element in the order of the structure's list, and are given only where an element's atoms differ by 0.05 e or more.", "A Bader charge is not an oxidation state: in a salt it's usually smaller, and in an alloy it also counts how the atoms share the space.", "Our own script averages the atoms' charges, and gives any maximum of the density on a bond between two like atoms of a non-metal or metalloid to those atoms.", "Electrons between the atoms, as in an electride, count as an atom's unless the density has a maximum there.", "The values leave out spin–orbit coupling."], "values": {"mean_charges_e": {"Pt": -0.66, "Cu": 0.25}, "charges_of_unlike_sites_e": {"Pt1": -0.7, "Pt2": -0.64}, "mean_basin_volumes_Å3": {"Pt": 17.6, "Cu": 10.8}}, "structure": {"cell": {"a": 8.207, "b": 3.705, "c": 9.48, "beta": 105.57}, "sites": [["Pt", "2a", 0, 0, 0], ["Pt", "4i", 0.0931, 0, 0.641], ["Cu", "4i", 0.1813, 0, 0.2712], ["Cu", "4i", 0.2735, 0, 0.91], ["Cu", "4i", 0.3618, 0, 0.545], ["Cu", "4i", 0.4541, 0, 0.1808]], "relaxed_in": "r²SCAN", "starting_structure": "a calculated one from the Alexandria database"}, "ground_state": {"method": "r²SCAN", "program": "our DFT code", "energy_above_hull_meV_per_atom": 16, "magnetic_order": "none"}, "run_times": {"this_property": ["Our DFT code, r²SCAN single point with Bader charges (11 atoms, 735 k-points): 24 s on 16 vCPUs (AMD EPYC)."]}}